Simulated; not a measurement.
{"formula": "ZrIr6Ga5", "space_group": "Cmmm", "property": "Bader charges", "method": {"name": "r²SCAN, with Bader's analysis of the density", "program": "our DFT code", "known_error": "In our tests on over 100 crystals, our DFT code's and VASP's mean charges of an element differed by 0.01 e in the median, and by about 0.3 e at most, in perchlorates, where our DFT code's match a calculation with all the electrons."}, "notes": ["Sites are numbered by element in the order of the structure's list, and are given only where an element's atoms differ by 0.05 e or more.", "A Bader charge is not an oxidation state: in a salt it's usually smaller, and in an alloy it also counts how the atoms share the space.", "Our own script averages the atoms' charges, and gives any maximum of the density on a bond between two like atoms of a non-metal or metalloid to those atoms.", "Electrons between the atoms, as in an electride, count as an atom's unless the density has a maximum there.", "The values leave out spin–orbit coupling."], "structure": {"cell": {"a": 4.15, "b": 12.463, "c": 6.743}, "sites": [["Zr", "2a", 0, 0, 0], ["Ir", "4l", 0, 0.5, 0.2689], ["Ir", "8n", 0, 0.1703, 0.2578], ["Ga", "2d", 0, 0, 0.5], ["Ga", "4i", 0, 0.3325, 0], ["Ga", "4j", 0, 0.3347, 0.5]], "relaxed_in": "r²SCAN", "starting_structure": "a calculated one from the Alexandria database"}, "values": {"mean_charges_e": {"Zr": 1.81, "Ir": -0.96, "Ga": 0.79}, "charges_of_unlike_sites_e": {"Ir1": -1.04, "Ir2": -0.93, "Ga1": 0.86, "Ga2": 0.71, "Ga3": 0.84}, "mean_basin_volumes_Å3": {"Zr": 11.3, "Ir": 18.6, "Ga": 10.4}}, "ground_state": {"method": "r²SCAN", "program": "our DFT code", "energy_above_hull_meV_per_atom": 50, "magnetic_order": "none"}, "run_times": {"this_property": ["Our DFT code, r²SCAN single point with Bader charges (12 atoms, 480 k-points): 81 s on 4 vCPUs (Intel Xeon)."]}}